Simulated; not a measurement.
{"formula": "SrRuSi", "space_group": "P4/nmm", "property": "Bader charges", "method": {"name": "r²SCAN, with Bader's analysis of the density", "program": "our DFT code", "known_error": "In our tests on over 100 crystals, our DFT code's and VASP's mean charges of an element differed by 0.01 e in the median, and by about 0.3 e at most, in perchlorates, where our DFT code's match a calculation with all the electrons."}, "notes": ["A Bader charge is not an oxidation state: in a salt it's usually smaller, and in an alloy it also counts how the atoms share the space.", "Our own script averages the atoms' charges, and gives any maximum of the density on a bond between two like atoms of a non-metal or metalloid to those atoms.", "Electrons between the atoms, as in an electride, count as an atom's unless the density has a maximum there."], "values": {"mean_charges_e": {"Sr": 1.28, "Ru": -1.08, "Si": -0.2}, "mean_basin_volumes_Å3": {"Sr": 25.8, "Ru": 20.9, "Si": 29.9}}, "structure": {"origin_choice": 2, "cell": {"a": 4.251, "c": 8.473}, "sites": [["Sr", "2c", 0.25, 0.25, 0.29], ["Ru", "2a", 0.75, 0.25, 0], ["Si", "2c", 0.25, 0.25, 0.8775]], "relaxed_in": "r²SCAN", "starting_structure": "a calculated one, made by putting other elements into a structure from the Materials Project or the Crystallography Open Database and relaxing it with the learned potential PET-OMat"}, "ground_state": {"method": "r²SCAN", "program": "our DFT code", "energy_above_hull_meV_per_atom": 0, "magnetic_order": "none"}, "run_times": {"this_property": ["Our DFT code, r²SCAN single point with Bader charges (6 atoms, 512 k-points): 13 s on 4 vCPUs (AMD EPYC)."]}}